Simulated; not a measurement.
{"formula": "Pd8AlSi2", "space_group": "C2/m", "property": "relaxed structure and formation energy", "method": {"name": "r²SCAN", "program": "dft", "known_error": "On alloys and other crystals with few anions or none in our tests, it missed measured formation enthalpies by 0.05 eV per atom and volumes by 1.5% on average. Its competing phases and elements may have used any of our builds. Put on one zero, their energies agreed within 0.13 meV per atom in nine of ten, but about one magnetic run in fifty ended in another state."}, "notes": ["A learned potential took the relaxation's first steps, and DFT finished it. No distortion of lower symmetry was looked for, except any that an order of spins or orbitals brings, so the crystal may be unstable against one.", "The hull is built from a list of measured and predicted phases of these elements, in the same method. Most of those were relaxed by a learned potential and then loosely by DFT, which in a few left the potential's cell as it was.", "In our tests the cohesive energies of 22 transition metals missed by 0.4 eV per atom on average, and a compound carries its elements' errors in proportion.", "The states at the Fermi level are averaged over about 0.1 eV.", "A label such as Pd1 counts that element's sites, in the structure's order.", "The formation energy is relative to fcc Pd (ferromagnetic in r²SCAN, unlike the real metal; the moments lower that metal by about 10 meV per Pd atom), fcc Al and diamond Si.", "Our list of phases has no other structure of this formula, so none was compared."], "structure": {"cell": {"a": 14.395, "b": 3.979, "c": 5.927, "beta": 109.79}, "sites": [["Pd", "4i", 0.0946, 0, 0.4701], ["Pd", "4i", 0.1745, 0, 0.9637], ["Pd", "4i", 0.3037, 0, 0.693], ["Pd", "4i", 0.4695, 0, 0.2229], ["Al", "2a", 0, 0, 0], ["Si", "4i", 0.3194, 0, 0.3096]], "relaxed_in": "r²SCAN", "before_relaxation": {"source": "a calculated one from the Alexandria database", "space_group": "C2/m", "cell": {"a": 14.49, "b": 4.023, "c": 5.978, "beta": 109.77}, "sites": [["Pd", "4i", 0.0948, 0, 0.4704], ["Pd", "4i", 0.1747, 0, 0.964], ["Pd", "4i", 0.305, 0, 0.6946], ["Pd", "4i", 0.4698, 0, 0.2232], ["Al", "2a", 0, 0, 0], ["Si", "4i", 0.3195, 0, 0.3094]]}}, "values": {"formation_energy_eV_per_atom": -0.621, "energy_above_hull_meV_per_atom": 46, "cohesive_energy_eV_per_atom": 4.78, "band_gap_eV": 0.0, "states_at_fermi_level_per_eV_per_atom": 0.39, "unenhanced_sommerfeld_coefficient_mJ_per_K2_per_mol_of_atoms": 0.91, "density_g_per_cm3": 9.72, "volume_Å3_per_atom": 14.52, "magnetic_order": "none", "dimensions_of_bonding": 3, "is_polar": false, "nearest_neighbours_Å": {"Pd–Si": 2.36, "Pd–Al": 2.51}, "neighbours": {"Pd1": "2 Si at 2.47 Å, 1 Al at 2.65 Å and 9 Pd at 2.75 to 3.04 Å", "Pd2": "3 Si (1 at 2.38 and 2 at 2.59 Å), 1 Al at 2.59 Å and 8 Pd at 2.76 to 2.87 Å [distorted cuboctahedron]", "Pd3": "3 Si (1 at 2.36 and 2 at 2.66 Å) and 8 Pd at 2.79 to 3.03 Å", "Pd4": "1 Si at 2.38 Å, 2 Al at 2.51 Å and 9 Pd at 2.75 to 3.13 Å", "Al": "8 Pd (4 at 2.51, 2 at 2.59 and 2 at 2.65 Å) [distorted cube]", "Si": "9 Pd at 2.36 to 2.66 Å"}, "shortest_distances_of_other_pairs_Å": {"Al–Al": 3.98, "Si–Si": 3.98}, "lowest_mixture_of_other_formulas": [{"formula": "Pd3Si", "space_group": "Pnma", "share_of_atoms": 0.727, "formation_energy_eV_per_atom": -0.608, "structure_is_from": "the Materials Project"}, {"formula": "Pd2Al", "space_group": "Pnma", "share_of_atoms": 0.273, "formation_energy_eV_per_atom": -0.828, "structure_is_from": "the Materials Project"}], "energy_above_that_mixture_meV_per_atom": 46}, "notes_on_the_results": {"notes": ["The relaxed crystal is itself among the listed phases, one from Alexandria.", "No lower state came from starting with parallel spins."]}, "run_times": {"relaxation_and_ground_state": ["The learned potential PET-MAD, first guess at the structure, which DFT may not use (11 atoms): 11 s on 4 vCPUs (AMD EPYC).", "r²SCAN single point, 5 runs (11 atoms): from 10 s (243 k-points, light settings) to 59 s (588 k-points) on 4 vCPUs, summing to 2.2 min.", "r²SCAN relaxation (11 atoms, 240 k-points, 6 steps): 36 s on 4 vCPUs (Intel Xeon Platinum 8488C).", "r²SCAN relaxation (11 atoms, 588 k-points, 5 steps): 4 s on one H100 GPU.", "r²SCAN single point with band energies (11 atoms, 336 k-points, bands at 431 k-points): 14 s on 16 vCPUs (AMD EPYC).", "Together these used 16 vCPU-minutes and 4 s of an H100."]}}